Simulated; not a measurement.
{"formula": "SrAuTeO6", "space_group": "C2", "property": "effective masses", "method": {"name": "r²SCAN without spin–orbit coupling or phonons, as the bare bands' conductivity masses, averaged over each edge's carriers at 300 K", "program": "The DFT code and BoltzTraP2 26.3.1", "known_error": "We have no test on magnets or on bands as narrow as its electrons' and holes', whose masses depend strongly on the functional, and whose real carriers often hop as small polarons."}, "notes": ["A carrier's mass is the harmonic mean over directions.", "The distance to the next band is the least at one k-point, among the states within 0.1 eV of the edge.", "The masses are averaged over magnetic domains.", "Spin–orbit coupling on its heavy atoms can change the masses markedly.", "The moments are held in their order, which a real crystal may have lost at 300 K. Another order, even of nearly the same energy, can halve or double a heavy mass.", "Values are capped at 50 mₑ. A heavier mass is only rough, and the interpolation's noise can make it far too light.", "The remaining notes are on the crystal's structure and ground state.", "r²SCAN can choose the wrong magnetic order, or give one to a crystal that really has none."], "caution": "Some of these results are doubtful; see the notes after them.", "values": {"electron_mass_mₑ": 11, "electron_masses_by_direction_mₑ": {"at 3° from a": 6.5, "along b": 9.7, "at 3° from the normal to the ab plane": "over 50"}, "electron_density_of_states_mass_mₑ": 12, "effective_density_of_conduction_states_at_300_K_per_cm3": 1e+21, "distance_to_the_next_conduction_band_of_its_spin_eV": 0.41, "hole_mass_mₑ": 23, "hole_masses_by_direction_mₑ": {"along b": 15, "at 19° from a": 23, "at 19° from the normal to the ab plane": 48}, "hole_density_of_states_mass_mₑ": 13, "effective_density_of_valence_states_at_300_K_per_cm3": 1.2e+21, "distance_to_the_next_valence_band_of_its_spin_eV": 0.85}, "structure": {"cell": {"a": 5.429, "b": 9.096, "c": 5.359, "beta": 91.46}, "sites": [["Sr", "2a", 0, 0, 0], ["Au", "2b", 0, 0.6715, 0.5], ["Te", "2b", 0, 0.3366, 0.5], ["O", "4c", 0.129, 0.5008, 0.7012], ["O", "4c", 0.1546, 0.2026, 0.725], ["O", "4c", 0.1963, 0.8279, 0.6903]], "relaxed_in": "r²SCAN", "starting_structure": "a calculated one from the Alexandria database"}, "ground_state": {"method": "r²SCAN", "program": "dft", "energy_above_hull_meV_per_atom": 78, "magnetic_order": "antiferromagnetic"}, "notes_on_the_results": {"notes": ["Electrons: 6.47 mₑ at 3° from a, 9.68 along b and 110 at 3° from the normal to the ab plane, with a harmonic mean of 11.2. Their density-of-states mass, with all bands and valleys, is 11.7 mₑ. At the edge's own wavevector, the next band of its spin lies 0.65 eV higher. Among the states within 0.1 eV of the edge, that vertical distance falls to about 0.41 eV.", "The gap of these bands, 0.91 eV, is well under HSE06's, 2.00, so their edges may be other states than the real ones, or have other shapes.", "The magnetic cell is twice as large as the crystal's primitive cell. That folds the bands, so the next band can be the same one, brought from another wavevector.", "The remaining notes are on the crystal's structure and ground state.", "Without a U, the gap in r²SCAN of a compound with moments on an open d shell can be several times too narrow."]}, "run_times": {"this_property": ["r²SCAN single point with band energies, 4 runs (18 atoms, 144 k-points, spin-polarised): from 48 s (bands at 98 k-points) to 1.8 min (bands at 307 k-points) on 16 vCPUs (AMD EPYC), summing to 6.0 min.", "BoltzTraP2, band interpolation and Boltzmann transport (18 atoms, 6 bands, 365 irreducible k-points): 4 s on 4 vCPUs (AMD EPYC).", "Together these used 97 vCPU-minutes."]}}